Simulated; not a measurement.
{"formula": "HfTiC", "space_group": "P3m1", "property": "relaxed structure and formation energy", "method": {"name": "r²SCAN", "program": "dft", "known_error": "On alloys and other crystals with few anions or none in our tests, it missed measured formation enthalpies by 0.05 eV per atom and volumes by 1.5% on average. Its competing phases and elements may have used any of our builds. Put on one zero, their energies agreed within 0.13 meV per atom in nine of ten, but about one magnetic run in fifty ended in another state."}, "notes": ["A learned potential took the relaxation's first steps, and DFT finished it. No distortion of lower symmetry was looked for, except any that an order of spins or orbitals brings, so the crystal may be unstable against one.", "The values with spin–orbit coupling rest on a further run, with no atom moved. All the others leave it out.", "The hull is built from a list of measured and predicted phases of these elements, in the same method. Most of those were relaxed by a learned potential and then loosely by DFT, which in a few left the potential's cell as it was.", "In our tests the cohesive energies of 22 transition metals missed by 0.4 eV per atom on average, and a compound carries its elements' errors in proportion.", "The states at the Fermi level are averaged over about 0.1 eV.", "The formation energy is relative to hcp Hf, ω-Ti (lower in r²SCAN than its usual form) and graphite.", "Our list of phases has no other structure of this formula, so none was compared."], "structure": {"cell": {"a": 3.181, "c": 5.106}, "sites": [["Hf", "1a", 0, 0, 0], ["Ti", "1b", "1/3", "2/3", 0.4722], ["C", "1c", "2/3", "1/3", 0.2571]], "relaxed_in": "r²SCAN", "before_relaxation": {"source": "a calculated one from the Alexandria database", "space_group": "P3m1", "cell": {"a": 3.188, "c": 5.121}, "sites": [["Hf", "1a", 0, 0, 0], ["Ti", "1b", "1/3", "2/3", 0.4714], ["C", "1c", "2/3", "1/3", 0.2563]]}}, "values": {"formation_energy_eV_per_atom": -0.679, "energy_above_hull_meV_per_atom": 89, "cohesive_energy_eV_per_atom": 6.9, "band_gap_eV": 0.0, "states_at_fermi_level_per_eV_per_atom": 0.58, "unenhanced_sommerfeld_coefficient_mJ_per_K2_per_mol_of_atoms": 1.37, "density_g_per_cm3": 8.85, "volume_Å3_per_atom": 14.91, "magnetic_order": "none", "formation_energy_with_spin_orbit_eV_per_atom": -0.683, "band_gap_with_spin_orbit_eV": 0.0, "states_at_fermi_level_with_spin_orbit_per_eV_per_atom": 0.62, "dimensions_of_bonding": 3, "is_polar": true, "nearest_neighbours_Å": {"Ti–C": 2.14, "Hf–C": 2.26}, "neighbours": {"Hf": "3 C at 2.26 Å, 6 Ti (3 at 3.03 and 3 at 3.26 Å) and 6 Hf at 3.18 Å", "Ti": "3 C at 2.14 Å, 6 Hf (3 at 3.03 and 3 at 3.26 Å) and 6 Ti at 3.18 Å", "C": "3 Ti at 2.14 Å and 3 Hf at 2.26 Å [CTi₃Hf₃ octahedron, angles 87 to 96°]"}, "lowest_mixture_of_other_formulas": [{"formula": "Hf3C2", "space_group": "Fddd", "share_of_atoms": 0.463, "formation_energy_eV_per_atom": -0.929, "structure_is_from": "Alexandria"}, {"formula": "Ti3C2", "space_group": "Fddd", "share_of_atoms": 0.37, "formation_energy_eV_per_atom": -0.903, "structure_is_from": "Alexandria"}, {"formula": "HfTi2", "space_group": "P6/mmm", "share_of_atoms": 0.167, "formation_energy_eV_per_atom": -0.017, "structure_is_from": "OQMD"}], "energy_above_that_mixture_meV_per_atom": 89}, "notes_on_the_results": {"notes": ["Through its 3 C, Hf shares edges with 3 Ti, and corners with 6 Hf (Hf–C–Hf 90°) and 3 Ti. Through its 3 C, Ti shares edges with 3 Hf, and corners with 3 Hf and 6 Ti (Ti–C–Ti 96°).", "No lower state came from starting with parallel or opposed spins."]}, "run_times": {"relaxation_and_ground_state": ["The learned potential PET-MAD, first guess at the structure, which DFT may not use (3 atoms): 12 s on 4 vCPUs (AMD EPYC).", "r²SCAN single point, 10 runs: from 7 s (3 atoms, 1,152 k-points, light settings) to 39 s (6 atoms, 486 k-points, spin-polarised, light settings) on 4 vCPUs (AMD EPYC), summing to 2.2 min.", "r²SCAN single point (6 atoms, 576 k-points, spin-polarised, light settings): 14 s on 16 vCPUs (AMD EPYC).", "r²SCAN relaxation (3 atoms, 972 k-points, 5 steps): 14 s on 4 vCPUs (AMD EPYC).", "r²SCAN relaxation (3 atoms, 5,616 k-points, 5 steps): 18 s on 16 vCPUs (AMD EPYC).", "r²SCAN single point with band energies (3 atoms, 1,176 k-points, bands at 540 k-points): 18 s on 4 vCPUs (AMD EPYC).", "r²SCAN single point with density of states (3 atoms, 3,564 k-points): 22 s on 4 vCPUs (AMD EPYC).", "r²SCAN+SOC single point with density of states (3 atoms, 3,564 k-points): 19 s on 16 vCPUs (AMD EPYC).", "Together these used 27 vCPU-minutes."]}}